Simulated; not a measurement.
{"formula": "MnPdCl6", "space_group": "P-31m", "property": "orbital make-up of the electronic states", "method": {"name": "r²SCAN+U+rVV10 (U = 1.7 eV on Mn), with Löwdin's projections of the states", "program": "our DFT code", "known_error": "In our tests on eleven compounds of Cr to Ni, VASP's U, which acts on other orbitals than our DFT code's, gave the d states 1 to 9 points more of the valence edge, in one made the lowest empty state another band's, and moved the d states' centre up by up to 0.4 eV and the anion's p down by up to 0.6 in the five where those were compared, while another choice of orbitals often changes a share by 10 to 60% of itself."}, "notes": ["Our DFT code projects the states on free atoms' orbitals, made orthogonal by Löwdin's method, and our own script averages over energy, so counts and shares are approximate.", "A shell's centre is the mean energy of the middle 80% of its filled states, over all its element's atoms, and its marks are the means around their 10% and 90% points. Its count includes its share of the bonds, so a formally empty shell has one too.", "Energies are from the valence-band top, and states are counted down to −12 eV, or −17 for Cl 3p. A shell may have gaps between its marks, so its centre is a mean and needn't be a level. Weight in a distant band can pull a mark far out, and the centre too.", "The U lowers the filled states of the shell that it acts on and raises the empty ones, so these figures depend on its size.", "The shares of the highest filled and the lowest empty state are means over any states that are degenerate with them. Those within 0.3 eV can differ, since a flatter band nearby can outweigh that state.", "The rest of the states lies in shells that aren't named, such as most elements' outer s, or in no orbital, as between the atoms. Most metals' empty p shells aren't projected on, so their neighbours' counts and shares take in part of that weight.", "The remaining notes are on the crystal's structure and ground state.", "In our tests on five chlorides and bromides, the gap in r²SCAN with a U was up to 1.5 eV too narrow.", "r²SCAN+U+rVV10 can choose the wrong magnetic order, or give one to a crystal that really has none."], "caution": "The crystal's structure or ground state is in some doubt; see the notes after the results.", "values": {"filled_shells": {"Mn 3d": {"electrons_per_atom": 5.2, "centre_eV": -2.65, "lower_mark_eV": -4.1, "upper_mark_eV": -0.4}, "Pd 4d": {"electrons_per_atom": 8.3, "centre_eV": -4.19, "lower_mark_eV": -5.3, "upper_mark_eV": -1.5}, "Cl 3p": {"electrons_per_atom": 5.4, "centre_eV": -2.34, "lower_mark_eV": -4.8, "upper_mark_eV": -0.8}}, "shares_within_0.3_eV_of_the_valence_band_top_percent": {"Cl 3p": 65, "Mn 3d": 32, "Pd 4d": 2, "the rest": 1}, "shares_within_0.3_eV_of_the_conduction_band_bottom_percent": {"Cl 3p": 62, "Pd 4d": 33, "Mn 3d": 1, "the rest": 4}, "shares_of_the_highest_filled_state_percent": {"Cl 3p": 66, "Mn 3d": 31, "Pd 4d": 3, "the rest": 1}, "shares_of_the_lowest_empty_state_percent": {"Cl 3p": 61, "Pd 4d": 35, "the rest": 4}}, "structure": {"cell": {"a": 6.071, "c": 6.159}, "sites": [["Mn", "1a", 0, 0, 0], ["Pd", "1b", 0, 0, 0.5], ["Cl", "6k", 0.3089, 0, 0.2732]], "relaxed_in": "r²SCAN+U+rVV10 (U = 1.7 eV on Mn)", "starting_structure": "a calculated one from the Alexandria database"}, "ground_state": {"method": "r²SCAN+U+rVV10", "program": "our DFT code", "energy_above_hull_meV_per_atom": 53, "magnetic_order": "antiferromagnetic", "kind_of_order_is_decided_in_this_method": false}, "notes_on_the_results": {"notes": ["The remaining notes are on the crystal's structure and ground state.", "The crystal's relaxation moved far from the starting structure.", "The crystal's relaxation began in space group C2/m with 8 atoms in the primitive cell, and ended within 0.03 Å of the higher symmetry of space group P-31m.", "The crystal lies 53 meV per atom above another structure of this formula, one from our own calculations in space group P-31c.", "The magnetic order is undecided, since the lowest states are too close to rank with confidence.", "The gap depends on the order: in r²SCAN+U+rVV10 and on the same k-points, another state, with a net moment of 5.0 μB per formula unit, has a gap that is 0.26 eV narrower."]}, "run_times": {"this_property": ["Our DFT code, r²SCAN+U+rVV10 single point with density of states (16 atoms, 108 k-points, 605-point k-mesh for the density of states, spin-polarised): 78 s on 16 vCPUs (Intel Xeon)."]}}